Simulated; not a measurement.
{"step": "Al(CH3CH(CH2)CH3)3F* → Al(CH3CH(CH2)CH3)3* + F*", "abbreviations": {"CH3CH(CH2)CH3": "isobutyl, C4H9"}, "face": "Al₃Ti(110)", "about": "Part of a network of reactions for the thermal atomic layer deposition of Al3Ti on itself. The slab was cut from the crystal at rev-vdW-DF2's lattice (a = 3.833, c = 8.610 Å), and is 8.1 Å thick, with its lowest 57% of atoms held and Al outermost. In rev-vdW-DF2 it had the lowest surface energy of 23 endings of 9 low-index faces that aren't polar, each in its smallest cell, at chemical potentials midway between those of the film's equilibria with its two neighbouring solids. In rev-vdW-DF2's tests of this slab with Cl, CO and an adatom, a finer k-mesh than the energies' moved an energy of adsorption by up to 0.03 eV (1.9%), a wider cell (where the site was the same) by 0.007 eV (0.5%), and more held layers by 0.07 eV (4.5%), where the percentages are of those energies' mean size.", "method": "Plane-wave PAW DFT in our DFT code. rev-vdW-DF2 made the structures and vibrations, from starts that learned potentials proposed, and r²SCAN+rVV10, optB88-vdW and RPBE are single points on those structures. optB88-vdW is close kin to rev-vdW-DF2, so their agreement shows little, and RPBE has no dispersion, so it binds large fragments too weakly. A star marks what is adsorbed. Each fragment is alone in its cell on a clean face, where a film that grows is crowded and rough. Energies are electronic, with no zero-point energy unless they say so. The slab is Al88Ti24, with its lowest 64 atoms held, in a cell of 1.87 nm² by 27.5 Å, with a dipole correction. Its k-mesh is 2×2 shifted for structures and 2×2 shifted for energies, which are extrapolated from a Gaussian smearing of 0.2 eV. Each energy had a search for lower electronic states. rev-vdW-DF2's also tested for a magnet, and the other methods have spin only where it found one. Wavenumbers are with the slab held still, so by the reduced mass the stretch of a bond to one of its atoms is too low, by up to about half where that atom is much the lighter. Reactants and products are each at their lowest found, and apart, from runs that aren't among those timed here. For a metal complex that any cycle doses, a whole silane, H2, O2, O3 and N2O, that is only among the forms in which it lands from the gas. Atoms count as bonded within 1.22 times the sum of their covalent radii plus 0.1 Å, and hollows of different stacking aren't told apart.", "search": "The learned potential PET-MAD began 18 scans and 40 guesses with the bonds half made, and refined the lowest, which it also tried at 24 other places. Another learned potential climbed from 32 copies of the lowest tops. DFT tried 3 of the lowest paths, and a lower one may exist. Moves between sites and conformers are taken to be faster than the step. One calculator jumped between all these structures, which is the likely cause of any warning on its trajectory's energy.", "known_errors": ["Against 15 barriers of small molecules on Ru, Rh, Ir and NiAl, derived from measurements (three are those of functionals that match molecular beams, one of them RPBE), the mean absolute error was 0.41 eV (46% of the mean size) in rev-vdW-DF2, 0.50 (55%) in r²SCAN+rVV10, 0.35 (39%) in optB88-vdW and 0.16 (18%) in RPBE. On average rev-vdW-DF2 put the 7 from the gas 0.56 eV (77%) too low, the 5 splittings on the surface 0.29 eV (31%) too low and the 3 recombinations 0.28 eV (22%) too high. In rev-vdW-DF2, 29 differences between them of over 0.2 eV (0.87 on average) were 58% off, and 86% had the right sign. So rev-vdW-DF2 missed our pass mark (0.2 eV and 25%, with differences under 50% off and 85% right in sign). RPBE met it. Trends between faces are barely tested. No measured case had a halogen, a precursor or a large ligand, or was on Mo or a silicide.", "In all 26 whole reactions that were checked against tabulated enthalpies (of metal halides, carbonyls and RuO₄), all four methods put the way from the gaseous precursor to the film too far uphill, by a mean 1.6 to 1.9 eV a molecule (47% to 57% of the mean size). Their spread doesn't show this error, and how it's shared among the steps is unknown.", "A random 162 steps were searched again on PET-MAD alone, about three times as hard and from another seed. In rev-vdW-DF2 its top was over 0.1 eV lower (about 14% of a typical barrier) in 24, and that much higher in 11. Only 10 of the lower ones were converged saddles that lead to the products, and those were at most 0.5 eV lower.", "As a test of the program alone, VASP made r²SCAN+rVV10 single points on the same structures for 1099 steps of smaller fragments without spin. Its barriers differed from our DFT code's by a mean 0.004 eV (0.6% of their mean size), and by at most 0.03."], "outcome": "On the lowest proposed path DFT couldn't converge this step's saddle, so the barrier is only an estimate, which may be too high or too low. The top is no stationary point: DFT relaxed it with its reacting coordinates held where PET-MAD's path was highest, and with springs on any other bond within the adsorbate that was about to part. ", "reaction_energy_eV": {"rev-vdW-DF2": 0.52, "r²SCAN+rVV10": 0.54, "optB88-vdW": 0.66, "RPBE": 0.67, "range": "0.15 eV, 25% of their mean size (0.14 eV without RPBE)", "signs": "agree"}, "in_rev-vdW-DF2": {"apart": {"Al(CH3CH(CH2)CH3)3F*": "F to 1 Al", "Al(CH3CH(CH2)CH3)3*": "Al to 2 Al; C to 1 Al", "F*": "F to 2 Al"}, "at_the_top": {"bonds_to_the_slab_Å": {"F41–Al(s)": [1.88, 2.02]}, "own_bonds_Å": {"Al1–C2": 2.01, "C2–C5": 1.55, "C5–C7": 1.53, "C5–C11": 1.53, "Al1–C15": 1.98, "C15–C18": 1.54, "C18–C20": 1.53, "C18–C24": 1.53, "Al1–C28": 1.98, "C28–C31": 1.54, "C31–C33": 1.53, "C31–C37": 1.53}, "bader_charge_e": -1.14, "bader_charges_e": {"Al1": 2.22, "C2": -0.67, "C5": 0.08, "C7": 0.01, "C11": 0.02, "C15": -0.68, "C18": 0.08, "C20": 0.02, "C24": 0.02, "C28": -0.68, "C31": 0.09, "C33": 0.01, "C37": 0.02, "F41": -1.0}, "work_function_eV": {"clean": 4.31, "with_it": 4.24}, "largest_move_of_a_slab_atom_Å": 0.09, "wavenumbers_cm-1": "64i 21 29 37 49 52 55 60 63 65 70 82 92 106 128 135 147 177 198 230 240 243 250 253 273 279 293 334 346 348 369 373 394 406 419 424 551 602 607 634 671 718 795 804 807 893 896 900 923 928 930 932 935 938 989 994 997 1010 1052 1057 1128 1141 1143 1145 1161 1164 1185 1186 1193 1296 1297 1301 1303 1303 1305 1341 1342 1343 1358 1361 1365 1383 1384 1388 1424 1426 1428 1432 1434 1436 1443 1445 1447 1449 1451 1451 2800 2827 2839 2858 2873 2875 2891 2899 2903 2904 2905 2921 2921 2923 2932 2962 2963 2964 2974 2977 2979 2980 2982 2983 2993 3002 3005", "structure_Å": "Al1 0.00 0.00 3.58; C2 -1.53 1.19 3.05; H3 -1.12 2.03 2.43; H4 -2.23 0.62 2.40; C5 -2.35 1.81 4.21; H6 -1.65 2.34 4.88; C7 -3.36 2.84 3.69; H8 -4.08 2.37 3.01; H9 -2.86 3.66 3.14; H10 -3.93 3.30 4.52; C11 -3.06 0.73 5.02; H12 -2.36 0.00 5.46; H13 -3.76 0.17 4.37; H14 -3.65 1.17 5.84; C15 1.71 0.84 4.14; H16 2.48 0.06 4.01; H17 1.67 1.03 5.23; C18 2.17 2.13 3.43; H19 2.03 2.00 2.33; C20 1.36 3.35 3.86; H21 1.70 4.26 3.35; H22 1.46 3.52 4.94; H23 0.28 3.23 3.64; C24 3.66 2.38 3.66; H25 4.01 3.30 3.15; H26 4.27 1.54 3.30; H27 3.87 2.50 4.74; C28 -0.47 -1.90 3.91; H29 -1.53 -2.01 3.59; H30 -0.50 -2.02 5.01; C31 0.35 -3.06 3.32; H32 0.37 -2.94 2.22; C33 -0.30 -4.41 3.63; H34 0.26 -5.25 3.17; H35 -0.32 -4.59 4.72; H36 -1.33 -4.45 3.26; C37 1.80 -3.05 3.81; H38 2.37 -3.90 3.38; H39 2.33 -2.12 3.53; H40 1.85 -3.14 4.91; F41 1.59 -0.72 1.39; Al(s) 0.66 0.13 -0.01; Al(s) 2.83 -1.60 0.05"}}, "notes": ["Whatever has over nine atoms other than H is in a wider cell than the rest. Each energy is taken against its own cell's clean slab."], "run_times": ["a search for a fragment's poses with the learned potential PET-MAD (153 atoms): 1,297 s on 16 vCPUs (Intel Xeon).", "a search for a step's saddles with the learned potential PET-MAD (153 atoms): 2,881 s on 16 vCPUs (Intel Xeon).", "rev-vdW-DF2 search for a saddle and its ends in our DFT code, with the learned potential PET-MAD choosing the steps, 2 runs (153 atoms): 643 to 3,759 s each on 16 vCPUs (AMD EPYC, Intel Xeon).", "rev-vdW-DF2 relaxation of a slab in our DFT code (112 atoms): 39 s on 16 vCPUs (AMD EPYC).", "rev-vdW-DF2 single point on a slab in our DFT code, with a search for lower electronic states, 3 runs (112 to 153 atoms): 21 to 386 s each on 16 vCPUs (AMD EPYC).", "r²SCAN+rVV10 single point on a slab in our DFT code, with a search for lower electronic states, 2 runs (112 to 153 atoms): 121 to 143 s each on 16 vCPUs (AMD EPYC).", "optB88-vdW single point on a slab in our DFT code, with a search for lower electronic states, 2 runs (112 to 153 atoms): 41 to 49 s each on 16 vCPUs (AMD EPYC).", "RPBE single point on a slab in our DFT code, with a search for lower electronic states, 2 runs (112 to 153 atoms): 27 to 47 s each on 16 vCPUs (AMD EPYC, Intel Xeon).", "searches for saddles and their ends with a learned potential, and not DFT (153 atoms): 29 s on one shared H100.", "rev-vdW-DF2 force constants of an adsorbate by finite differences in our DFT code, 7 runs (153 atoms): 785 to 2,332 s each on 16 vCPUs (AMD EPYC, Intel Xeon)."]}